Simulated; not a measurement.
{"formula": "AsP3", "space_group": "Cm", "property": "one free layer's structure and bands, and the energy to peel it off the crystal", "method": {"name": "r²SCAN+rVV10, with HSE06 for the gap that is marked so", "program": "dft", "known_error": "In our tests its exfoliation energies lay within the wide scatter of measurements for three crystals and 35% under the one measurement for a fourth, the gaps of 11 monolayers were on average a fifth narrower than tunnelling spectra give on a substrate (which itself narrows them), and the ionisation energies of three dichalcogenides were within 0.15 eV of the usual values on a substrate, so that with the narrow gaps their affinities came out 0.4 to 0.6 eV too large, while wide-gap BN's ionisation energy was 1.5 eV too small. Those tests were all without HSE06."}, "notes": ["A layer's two faces differ, and the crystal's layers all point one way, so the free layer's energy includes that of the field across it, which the crystal lacks.", "The layer is polar, so its ionisation energies and affinities are for its lower face and then its upper one, by the heights in its structure.", "The layer's values leave out spin–orbit coupling.", "The layer was relaxed with about 14 Å of vacuum between its images, keeping its symmetry, and wasn't tested for distortions or unstable vibrations. Its cell is converged to about 0.3% by its stress, with any steps made between relaxations in fixed cells.", "The space group and the ground state are the bulk crystal's, as are the sizes of the errors in the later notes, though their warnings about the method hold for the layer too."], "caution": "Some of these results are doubtful; see the notes after them.", "structure": {"free_layer": {"layer_group_in_its_standard_setting": "pm11", "cell": {"a": 3.368, "b": 4.639, "gamma": 90.0}, "columns": ["element", "x", "y", "height_Å"], "atoms": [["As", 0.0, 0.1712, -1.111], ["P", 0.5, 0.8284, -1.005], ["P", 0.5, 0.671, 1.1], ["P", 0.0, 0.3558, 1.111]], "relaxed_in": "r²SCAN+rVV10"}, "bulk_crystal": {"cell": {"a": 10.798, "b": 3.388, "c": 4.524, "beta": 91.86}, "sites": [["As", "2a", 0, 0, 0], ["P", "2a", 0.209, 0, 0.1915], ["P", "2a", 0.5108, 0, 0.6492], ["P", "2a", 0.708, 0, 0.5155]], "relaxed_in": "r²SCAN+rVV10", "starting_structure": "a calculated one from the Alexandria database"}}, "values": {"exfoliation_energy_meV_per_Å2": 26.0, "exfoliation_energy_meV_per_atom": 99, "layer_band_gap_eV": 1.03, "layer_gap_is_direct": true, "layer_valence_top_at": "Γ", "layer_conduction_bottom_at": "Γ", "layer_band_gap_hse06_eV": 1.51, "layer_ionisation_energy_eV": [4.97, 5.27], "layer_electron_affinity_eV": [3.94, 4.24], "layer_step_in_vacuum_level_eV": 0.3, "layer_magnetic_order": "none", "layer_thickness_between_outermost_nuclei_Å": 2.22, "layer_strain_when_freed_percent": {"least": -0.6, "greatest": 2.6}, "layer_spacing_in_the_crystal_Å": 5.4, "shortest_contact_between_layers_Å": 3.7}, "ground_state": {"method": "r²SCAN+rVV10", "program": "dft", "energy_above_hull_meV_per_atom": 29, "magnetic_order": "none"}, "notes_on_the_results": {"notes": ["Where the edges lie is less sure than the gap, since other valleys may come close.", "In HSE06, by the DFT code, at the same positions and without spin–orbit coupling or a dipole correction, the layer's gap is 1.51 eV, direct or nearly so. The crystal's gap in HSE06 is 0.44 eV.", "The shortest contact between the crystal's layers is As–P, which may be partly a chemical bond, unlike those in the van der Waals crystals of our tests.", "The remaining notes are on the crystal's structure and ground state.", "In r²SCAN+rVV10, a gap as narrow as this crystal's is often half the real one, or less."]}, "run_times": {"this_property": ["r²SCAN+rVV10 single point, 5 runs (4 atoms): from 7 s (63 k-points, cell with vacuum) to 17 s (441 k-points) on 4 vCPUs (Intel Xeon), summing to 63 s.", "r²SCAN+rVV10 relaxation in a fixed cell, 5 runs (4 atoms, 63 k-points, cell with vacuum): from 13 s to 18 s (both of those: 5 steps) on 4 vCPUs (Intel Xeon), summing to 78 s.", "r²SCAN+rVV10 single point with band energies, 2 runs (4 atoms, 35 k-points, cell with vacuum): 9 s (bands at 11 k-points) and 17 s (bands at 84 k-points) on 4 vCPUs (Intel Xeon).", "HSE06 single point with band energies, 3 runs (4 atoms): from 12 s (70 k-points, bands at 4 k-points) to 12 s (192 k-points, bands at 5 k-points) on 16 vCPUs, summing to 36 s.", "Together these used 21 vCPU-minutes."]}}